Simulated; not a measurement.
{"formula": "Hg2ZnTe3", "space_group": "Cc", "property": "band gap", "method": {"name": "HSE06, without phonons or spin–orbit coupling, but for the values that name the coupling", "program": "dft"}, "notes": ["The change that spin–orbit coupling makes to the gap is from HSE06 made self-consistent with it.", "The gap with the coupling is the one to compare with measurement.", "In our tests on 16 gaps under 4 eV, HSE06 with the coupling was 0.2 eV narrower than measured on average, and it can be 1 eV narrower in an ionic crystal."], "caution": "Some of these results are doubtful; see the notes after them.", "values": {"band_gap_eV": 0.66, "gap_type": "direct", "valence_top_at": "Γ", "conduction_bottom_at": "Γ", "least_direct_gap_eV": 0.66, "band_gap_with_spin_orbit_eV": 0.36, "least_direct_gap_with_spin_orbit_eV": 0.36}, "structure": {"cell": {"a": 7.79, "b": 13.539, "c": 7.785, "beta": 109.25}, "sites": [["Hg", "4a", 0, 0.0847, 0], ["Hg", "4a", 0.0037, 0.2551, 0.4996], ["Zn", "4a", 0.0009, 0.42, 0.9984], ["Te", "4a", 0.1163, 0.4261, 0.3588], ["Te", "4a", 0.1212, 0.2603, 0.8824], ["Te", "4a", 0.1428, 0.0846, 0.3833]], "relaxed_in": "r²SCAN+rVV10", "starting_structure": "a calculated one from the Alexandria database"}, "ground_state": {"method": "r²SCAN+rVV10", "program": "dft", "energy_above_hull_meV_per_atom": 5, "band_gap_eV": 0.21, "band_gap_with_spin_orbit_eV": 0.0, "magnetic_order": "none"}, "notes_on_the_results": {"notes": ["In so narrow a gap the coupling may have inverted the bands, which this calculation doesn't check."], "on_the_method": {"known_error": "In our tests on 27 semiconductors to which it gave under 1 eV, HSE06 missed the measured gap by 0.2 eV on average."}}, "run_times": {"this_property": ["HSE06 single point, 3 runs (12 atoms): from 15 s (12 k-points) to 28 s (3×3×3 k-mesh) on 16 vCPUs (AMD EPYC), summing to 62 s.", "HSE06 single point with band energies, 3 runs (12 atoms, bands at 5 k-points): from 26 s (12 k-points) to 2.1 min (36 k-points) on 16 vCPUs, summing to 3.8 min.", "HSE06+SOC single point (12 atoms, 3×3×3 k-mesh): 1.7 min on 32 vCPUs (AMD EPYC).", "HSE06+SOC single point with band energies, 2 runs (12 atoms, 3×3×3 k-mesh, bands at 5 k-points): 7.2 to 7.3 min each on 16 vCPUs (AMD EPYC).", "Together these used 6.1 vCPU-hours."]}}